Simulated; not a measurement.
{"formula": "Sr6BiAl(BO3)6", "space_group": "R-3", "property": "dielectric response", "method": {"name": "r²SCAN perturbation theory, at 0 K", "program": "dft", "known_error": "In our tests of r²SCAN on salts of Pb or Bi, without spin–orbit coupling, the static permittivity was typically 17% from the measured one and up to 68% (12 crystals), and no electronic permittivity under 10 was compared with a measurement."}, "notes": ["The indices and the reflectance, at normal incidence, hold well below the gap and above the vibrations, and the polarisability is by Clausius and Mossotti's relation. A single permittivity is a mean over directions, and the single index and the reflectance follow from the mean electronic permittivity. The principal indices are listed lowest first, and the birefringence is their spread.", "Tensors have x along a and y in the plane of a and b, and a Born tensor is that of the atom at its site's listed position, with a row for each direction of the field. An element's sites are numbered in the structure's order.", "The listed frequencies are harmonic, at Γ and transverse, with each degenerate set given once. Stability away from Γ wasn't calculated.", "The remaining notes are on the crystal's structure and ground state.", "With spin–orbit coupling a gap in r²SCAN is usually too narrow, so it needn't be nearer the real one than the gap without."], "values": {"static_permittivity": 12.0, "electronic_permittivity": 3.18, "ionic_permittivity": 8.86, "refractive_index": 1.78, "principal_refractive_indices": [1.768, 1.768, 1.813], "birefringence": 0.045, "reflectance_below_the_gap": 0.079, "electronic_polarisability_Å3_per_formula_unit": 39.7, "static_permittivity_tensor": [[11.3, 0, 0], [0, 11.3, 0], [0, 0, 13.6]], "electronic_permittivity_tensor": [[3.13, 0, 0], [0, 3.13, 0], [0, 0, 3.29]], "born_charges_e": [{"site": "Sr", "mean": 2.54, "tensor": [[2.67, 0.25, 0.17], [0.27, 2.57, 0.16], [0.16, 0.04, 2.38]]}, {"site": "Bi", "mean": 4.26, "tensor": [[3.87, -0.2, 0], [0.2, 3.87, 0], [0, 0, 5.03]]}, {"site": "Al", "mean": 3.2, "tensor": [[2.98, -0.07, 0], [0.07, 2.98, 0], [0, 0, 3.65]]}, {"site": "B", "mean": 2.0, "tensor": [[2.05, -0.79, -0.19], [-1.25, 1.32, -0.29], [-0.65, -0.47, 2.62]]}, {"site": "O1", "mean": -1.83, "tensor": [[-2.03, 0.44, -0.17], [0.65, -1.9, 0.23], [-0.02, 0.15, -1.57]]}, {"site": "O2", "mean": -2.06, "tensor": [[-2.14, 0.07, -0.7], [0.17, -1.79, 0.22], [-0.76, 0.11, -2.24]]}, {"site": "O3", "mean": -1.89, "tensor": [[-1.54, 0.12, -0.1], [0.15, -1.49, 0.32], [-0.01, 0.48, -2.63]]}], "infrared_active_frequencies_cm-1": [83, 85, 99, 107, 145, 146, 170, 176, 200, 207, 211, 225, 235, 257, 266, 295, 329, 349, 395, 435, 584, 593, 605, 622, 745, 750, 926, 938, 1201, 1211, 1308, 1311], "permittivity_that_each_adds": [0.2, 0.01, 0.3, 0.43, 1.01, 1.19, 0.5, 1.35, 0.79, 0.39, 0.14, 0.14, 0.52, 0.29, 0.38, 0.0, 0.05, 0.06, 0.31, 0.22, 0.03, 0.0, 0.0, 0.01, 0.09, 0.01, 0.0, 0.0, 0.18, 0.11, 0.02, 0.09], "other_optical_frequencies_cm-1": [87, 101, 110, 134, 136, 161, 172, 192, 217, 218, 227, 232, 259, 297, 323, 339, 341, 418, 584, 588, 605, 615, 762, 766, 930, 946, 1204, 1270, 1291, 1342], "highest_polar_longitudinal_frequency_cm-1": 1354}, "structure": {"cell": {"a": 12.234, "c": 9.146}, "sites": [["Sr", "18f", 0.0419, 0.472, 0.3039], ["Bi", "3a", 0, 0, 0], ["Al", "3b", 0, 0, 0.5], ["B", "18f", 0.0572, 0.1914, 0.2471], ["O", "18f", 0.0073, 0.2619, 0.1965], ["O", "18f", 0.0322, 0.866, 0.1572], ["O", "18f", 0.0386, 0.1485, 0.3896]], "relaxed_in": "r²SCAN", "starting_structure": "a calculated one from the Materials Cloud three-dimensional crystals database, as copied in the data set Massive Atomic Diversity"}, "ground_state": {"method": "r²SCAN", "program": "dft", "energy_above_hull_meV_per_atom": 0, "magnetic_order": "none"}, "notes_on_the_results": {"notes": ["Of the 8.86 that the ions add to the mean permittivity, 1.35 comes from the vibration at 176 cm⁻¹ (kinetic energy 62% O and 27% Sr), 1.19 from that at 146 cm⁻¹ (51% O, 21% Sr and 21% Bi) and 1.01 from that at 145 cm⁻¹ (53% Sr, 29% O and 11% Bi). The lowest vibration that adds 0.1 or more is at 83 cm⁻¹ (54% Bi, 32% Sr and 12% O), and adds 0.20. The polar vibrations' mean frequency, weighted by what each adds and taken over inverse squares, is 166 cm⁻¹.", "The lowest optical vibration's kinetic energy is 54% Bi, 32% Sr and 12% O, and the highest one's 69% B and 31% O.", "The structure's symmetry forbids piezoelectricity.", "The remaining notes are on the crystal's structure and ground state.", "Without spin–orbit coupling, a wide gap in r²SCAN of an oxide of Bi is typically within about 10% of the measured edge of absorption."]}, "run_times": {"this_property": ["r²SCAN DFPT Γ-point phonons, permittivity and Born charges with their ground state (32 atoms, 3×3×3 k-mesh, further k-points of its own for the field's response): 89 s on 16 vCPUs (AMD EPYC)."]}}